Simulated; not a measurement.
{"formula": "NbFeSb", "space_group": "F-43m", "property": "relaxed structure and ground state", "method": {"name": "r²SCAN+D4", "program": "dft", "in_general": "The crystal is relaxed with density functional theory in a plane-wave PAW code, using r²SCAN+D4, with spin. That is r²SCAN, a meta-GGA functional, with the D4 correction for dispersion forces. DFT starts from a learned potential's guess (PET-MAD or PET-OMat) where that lies near the starting structure, and from the starting structure too where the guess goes far. A few collinear magnetic orders are tried wherever a moment survives, and the relaxation keeps the starting symmetry unless such an order lowers it. All this is at 0 K, for perfectly ordered crystals, without zero-point energy, spin–orbit coupling or a Hubbard U. D4 adds an attraction between pairs of atoms, whose strength goes by their elements, their numbers of neighbours and their estimated charges, and a term for triples. For many elements the pairs' strength can change abruptly with the number of neighbours, which put steps of up to 40 meV per atom in the energies of their measured crystals as we scaled the cells. Such steps turned up with Be, Na, Mg, K, Ca, Cr, Mn, Fe, Co, Ni, Rb, Sr, Tc, Ru, Pd, In, Sn, Cs, Ba, Eu, Re, Os, Tl and Pb, though seldom with some of them. Smaller ones, of up to about 7 meV per atom, also turned up with some of the other elements, most often Mo and W.", "caveats": ["r²SCAN puts the magnetic metals Cr, Fe and Co too low in energy beside many of their compounds, so one that has been made can seem unstable, most of all where that element is among its competing phases. In our tests, the formation energies of CoSb, Co₂P, Zr₂Co, HfCo₂, FeGe, FeSi and Cr₃Si lay about 0.1 to 0.2 eV per atom above measured ones, but those of Pt's alloys with Cr or Fe (CrPt₃, FePt, FePt₃ and Fe₃Pt) lay about as far below."]}, "notes": ["r²SCAN puts the magnetic metals Cr, Fe and Co too low in energy beside many of their compounds, so one that has been made can seem unstable, most of all where that element is among its competing phases. In our tests, the formation energies of CoSb, Co₂P, Zr₂Co, HfCo₂, FeGe, FeSi and Cr₃Si lay about 0.1 to 0.2 eV per atom above measured ones, but those of Pt's alloys with Cr or Fe (CrPt₃, FePt, FePt₃ and Fe₃Pt) lay about as far below.", "The dispersion term of r²SCAN+D4 can change abruptly with an atom's number of neighbours. As we scaled measured crystals' cells, this put steps of up to 39 meV per atom in the energies of some with Fe. We didn't check this crystal or its elements' references for such a step. One could make its cell and energy wrong."], "structure": {"cell": {"a": 5.911}, "sites": [["Nb", "4a", 0, 0, 0], ["Fe", "4c", 0.25, 0.25, 0.25], ["Sb", "4b", 0.5, 0.5, 0.5]], "relaxed_in": "r²SCAN+D4", "starting_structure": "a calculated one from the Materials Project", "before_relaxation": {"space_group": "F-43m", "cell": {"a": 5.941}, "sites": [["Nb", "4a", 0, 0, 0], ["Fe", "4c", 0.25, 0.25, 0.25], ["Sb", "4b", 0.5, 0.5, 0.5]]}}, "values": {"volume_Å3_per_atom": 17.21, "density_g_per_cm3": 8.7, "formation_energy_eV_per_atom": -0.274, "band_gap_eV": 0.74, "least_direct_gap_eV": 1.41, "magnetic_order": "none"}, "notes_on_the_results": {"notes": ["Relaxed NbFeSb: space group F-43m, 3 atoms in the primitive cell, 17.21 Å³ per atom, 8.70 g/cm³", "Neighbours: Nb has 4 Fe at 2.56 Å and 6 Sb at 2.96 Å. Fe has 4 Nb at 2.56 Å and 4 Sb at 2.56 Å. Sb has 4 Fe at 2.56 Å and 6 Nb at 2.96 Å.", "Formation energy: −0.274 eV per atom, from bcc Nb (space group Im-3m), ferromagnetic bcc Fe (space group Im-3m) and rhombohedral Sb (space group R-3m).", "Magnetism: no moments survive from a start with parallel spins.", "Band gap (r²SCAN+D4): 0.74 eV, indirect, from L to X. The least direct gap is 1.41 eV, at X."]}, "run_times": {"this_calculation": ["r²SCAN+D4 single point, 3 runs (3 atoms): from 5 s (6×6×6 k-mesh, spin-polarised) to 6 s (1,024 k-points) on 4 vCPUs (AMD EPYC), summing to 16 s.", "r²SCAN+D4 relaxation (3 atoms, 7×7×7 k-mesh, 5 steps): 5 s on 4 vCPUs (AMD EPYC).", "r²SCAN+D4 single point with band energies, 2 runs (3 atoms, 432 k-points): 5 s (bands at 98 k-points) and 5 s (bands at 20 k-points) on 4 vCPUs.", "Together these used 2.1 vCPU-minutes."]}}